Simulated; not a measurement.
{"formula": "Zr2V3Si4", "space_group": "P2_1/c", "property": "Bader charges", "method": {"name": "r²SCAN, with Bader's analysis of the density", "program": "our DFT code", "known_error": "In our tests on over 100 crystals, our DFT code's and VASP's mean charges of an element differed by 0.01 e in the median, and by about 0.3 e at most, in perchlorates, where our DFT code's match a calculation with all the electrons."}, "notes": ["Sites are numbered by element in the order of the structure's list, and are given only where an element's atoms differ by 0.05 e or more.", "A Bader charge is not an oxidation state: in a salt it's usually smaller, and in an alloy it also counts how the atoms share the space.", "Our own script averages the atoms' charges, and gives any maximum of the density on a bond between two like atoms of a non-metal or metalloid to those atoms.", "Electrons between the atoms, as in an electride, count as an atom's unless the density has a maximum there."], "structure": {"cell": {"a": 6.615, "b": 6.606, "c": 6.496, "beta": 109.48}, "sites": [["Zr", "4e", 0.3098, 0.1705, 0.4394], ["V", "2a", 0, 0, 0], ["V", "4e", 0.2462, 0.6708, 0.2526], ["Si", "4e", 0, 0.1281, 0.6305], ["Si", "4e", 0.4188, 0.5423, 0.6394]], "relaxed_in": "r²SCAN", "starting_structure": "a calculated one from the Alexandria database"}, "values": {"mean_charges_e": {"Zr": 1.42, "V": 0.82, "Si": -1.32}, "charges_of_unlike_sites_e": {"Si1": -1.29, "Si2": -1.36}, "mean_basin_volumes_Å3": {"Zr": 13.8, "V": 10.9, "Si": 18.4}}, "ground_state": {"method": "r²SCAN", "program": "our DFT code", "energy_above_hull_meV_per_atom": 0, "magnetic_order": "none"}, "run_times": {"this_property": ["Our DFT code, r²SCAN single point with Bader charges (18 atoms, 352 k-points): 26 s on 16 vCPUs (AMD EPYC)."]}}